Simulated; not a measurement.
{"formula": "Tl(BF4)F", "space_group": "P-1", "property": "effective masses", "method": {"name": "r²SCAN without spin–orbit coupling or phonons, as the bare bands' conductivity masses, averaged over each edge's carriers at 300 K", "program": "The DFT code and BoltzTraP2 26.3.1"}, "notes": ["A carrier's mass is the harmonic mean over directions.", "The distance to the next band is the least at one k-point, among the states within 0.1 eV of the edge.", "Values are capped at 50 mₑ. A heavier mass is only rough, and the interpolation's noise can make it far too light.", "Coordinates of k are in the reciprocal axes of the conventional cell.", "The remaining notes are on the crystal's structure and ground state.", "The gap of a halide in r²SCAN is typically 25 to 35% too narrow, by our tests."], "caution": "Some of these results are doubtful; see the notes after them.", "values": {"electron_mass_mₑ": 3.1, "electron_masses_by_direction_mₑ": {"at 3° from [01−1]": 1.3, "along a": 5.6, "at 10° from [011]": "over 50"}, "electron_density_of_states_mass_mₑ": 6.4, "effective_density_of_conduction_states_at_300_K_per_cm3": 4.1e+20, "conduction_bottom_at": "zone-boundary point k = (0.5, 0, 0)", "distance_to_the_next_conduction_band_eV": 3.73, "hole_mass_mₑ": 3.0, "hole_masses_by_direction_mₑ": {"at 3° from a": 1.4, "at 7° from [01−1]": 4.4, "at 9° from [011]": 45}, "hole_density_of_states_mass_mₑ": 4.8, "effective_density_of_valence_states_at_300_K_per_cm3": 2.6e+20, "valence_top_at": "zone-boundary point k = (0.5, 0.5, 0)", "distance_to_the_next_valence_band_eV": 1.47}, "structure": {"cell": {"a": 4.94, "b": 6.942, "c": 7.329, "alpha": 60.1, "beta": 81.6, "gamma": 83.99}, "sites": [["Tl", "1a", 0, 0, 0], ["Tl", "1h", 0.5, 0.5, 0.5], ["B", "2i", 0.0565, 0.3274, 0.3004], ["F", "2i", 0.142, 0.5321, 0.1409], ["F", "2i", 0.2362, 0.6745, 0.6719], ["F", "2i", 0.1317, 0.3022, 0.4964], ["F", "2i", 0.1631, 0.1542, 0.2724], ["F", "2i", 0.5105, 0.2234, 0.7778]], "relaxed_in": "r²SCAN", "starting_structure": "a calculated one from the Alexandria database"}, "ground_state": {"method": "r²SCAN", "program": "dft", "energy_above_hull_meV_per_atom": 24, "magnetic_order": "none"}, "notes_on_the_results": {"notes": ["Electrons, whose edge lies at the zone-boundary point k = (0.5, 0, 0): 1.31 mₑ at 3° from [01−1], 5.63 along a and 60 at 10° from [011], with a harmonic mean of 3.14. Their density-of-states mass, with all bands and valleys, is 6.42 mₑ. At the edge's own wavevector, the next band lies 4.23 eV higher. Among the states within 0.1 eV of the edge, that vertical distance falls to about 3.73 eV."], "on_the_method": {"known_error": "We have no test on bands as narrow as its electrons' and holes', whose masses depend strongly on the functional, and whose real carriers often hop as small polarons."}}, "run_times": {"this_property": ["r²SCAN single point with band energies, 5 runs (14 atoms, 48 k-points): from 8 s (bands at 136 k-points) to 24 s (bands at 296 k-points) on 16 vCPUs (Intel Xeon), summing to 87 s.", "r²SCAN single point with band energies (14 atoms, 48 k-points, bands at 1 k-point): 14 s on 4 vCPUs (Intel Xeon).", "BoltzTraP2, band interpolation and Boltzmann transport (14 atoms, 2 bands, 657 irreducible k-points): 14 s on 4 vCPUs (AMD EPYC).", "Together these used 25 vCPU-minutes."]}}